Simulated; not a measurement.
{"material": "amorphous Zr₀.₇Sc₀.₃O₁.₁₃N₀.₄₈ on GaN", "family": "amorphous insulators on GaN and silicon carbide", "design": {"channel": "GaN", "host": "Zr", "guest": "Sc", "share": 0.3, "nitrogen": 0.3}, "what": "one cell of amorphous Zr₀.₇Sc₀.₃O₁.₁₃N₀.₄₈", "formula": "Sc12Zr28N20O44", "method": "Quenched from the melt with the learned potential PET-MAD, which also gave the vibrations, and relaxed with its cell in r²SCAN (our DFT code). The gap with vibrations is from one snapshot, so its difference from the gap at rest is noisy. A gap is at Γ. It passes over one filled level for every 20 anions, and up to as many empty ones that are spread over fewer than ten atoms. The optical permittivity is from r²SCAN in VASP.", "check_against_measurements": {"summary": "Barriers for holes were compared with 18 photoemission values from three groups, mostly of simple oxides on GaN. A change of insulator within one group's values was 0.63 eV off, against 1.03 eV for predicting no change, but among the metal oxides alone it was hardly better than predicting no change. Barriers for electrons failed the same check (1.6 eV off, no better than no change), and oxynitrides, the interface's own dipole and the other properties are unchecked.", "properties": {"barrier for holes": {"bar": "missed, with an error in a change of 0.63 eV, where 0.5 was allowed and predicting no change gives 1.03", "least_change_taken_as_resolved": "0.65 eV"}}, "failed": {"barrier for electrons": "an error in a change of 1.63 eV, against a bar of 0.50 and 1.60 for predicting no change"}}, "caveats": ["The hybrid's gaps of these glasses can miss those of real films by about 2 eV either way. Silica's is 9.9 eV against a measured 8.9 (Afanas'ev and Stesmans, 2000), and MgO's barriers on GaN are 2.3 eV for holes and 0.1 for electrons, against a measured 1.2 and 2.8 (Supardan and colleagues, 2019)."], "caution": "Some of these results are doubtful; see the notes after them.", "quench_ps": 14.1, "partly_crystallised": false, "density_g_cm3": 4.973, "optical_permittivity_zz": 5.521, "gap_ev": {"r2scan": 3.04, "hse06": 3.861, "dielectric_dependent_pbe0": 4.064, "dielectric_dependent_pbe0_with_vibrations": 3.702}, "cations": {"Sc": {"anions_around": 6.083, "median_bond_angstrom": 2.131}, "Zr": {"anions_around": 5.964, "median_bond_angstrom": 2.146}}, "largest_force_left_ev_angstrom": 0.049, "structure_from_learned_potential": {"lattice_angstrom": [[11.068, 0.0, 0.0], [0.0, 11.068, 0.0], [0.0, 0.0, 11.068]], "sites_fractional": [["Sc", 0.4389, 0.7937, 0.2842], ["Sc", 0.2745, 0.2706, 0.4914], ["O", 0.0926, 0.9372, 0.313], ["Zr", 0.0303, 0.8511, 0.1512], ["O", 0.3267, 0.1748, 0.168], ["O", 0.1786, 0.5847, 0.6634], ["N", 0.0314, 0.2621, 0.2468], ["Zr", 0.7402, 0.1409, 0.5367], ["O", 0.1092, 0.72, 0.0631], ["Zr", 0.7635, 0.1046, 0.9758], ["Sc", 0.5967, 0.8195, 0.0362], ["O", 0.2477, 0.8337, 0.6236], ["Zr", 0.5142, 0.3093, 0.6284], ["Zr", 0.3285, 0.1271, 0.7701], ["Sc", 0.7464, 0.7448, 0.2553], ["Zr", 0.2016, 0.9621, 0.4805], ["O", 0.3937, 0.4447, 0.5535], ["O", 0.7468, 0.4942, 0.8086], ["O", 0.1218, 0.5773, 0.3659], ["N", 0.9593, 0.4828, 0.0719], ["O", 0.4491, 0.389, 0.1052], ["Sc", 0.3839, 0.801, 0.7578], ["Zr", 0.0671, 0.0522, 0.9392], ["N", 0.6984, 0.3103, 0.6241], ["Zr", 0.4683, 0.0378, 0.5118], ["O", 0.5759, 0.7132, 0.1877], ["N", 0.4581, 0.2146, 0.4541], ["Zr", 0.7266, 0.0742, 0.2671], ["Zr", 0.9307, 0.8861, 0.4201], ["O", 0.8414, 0.1485, 0.1344], ["O", 0.1127, 0.3439, 0.5183], ["N", 0.5084, 0.1306, 0.6776], ["O", 0.9289, 0.9362, 0.0256], ["O", 0.1547, 0.0724, 0.7855], ["Zr", 0.0559, 0.5127, 0.5351], ["O", 0.5184, 0.8878, 0.6557], ["Zr", 0.9364, 0.0375, 0.6935], ["Zr", 0.2669, 0.5376, 0.2684], ["O", 0.0373, 0.9219, 0.5693], ["O", 0.1652, 0.1374, 0.4039], ["N", 0.9351, 0.7448, 0.2708], ["N", 0.7586, 0.5509, 0.2562], ["Zr", 0.9472, 0.5531, 0.258], ["Zr", 0.9568, 0.2902, 0.087], ["O", 0.9981, 0.888, 0.8063], ["N", 0.4424, 0.9073, 0.1095], ["O", 0.6286, 0.0287, 0.4254], ["Zr", 0.2915, 0.8206, 0.0342], ["O", 0.5753, 0.4094, 0.3298], ["O", 0.7637, 0.3148, 0.9554], ["N", 0.1752, 0.9652, 0.076], ["O", 0.2914, 0.0781, 0.5846], ["O", 0.3012, 0.3652, 0.3242], ["Zr", 0.1577, 0.1215, 0.2141], ["O", 0.7665, 0.8113, 0.4277], ["Zr", 0.8369, 0.3155, 0.7475], ["Zr", 0.8412, 0.8159, 0.8902], ["O", 0.4038, 0.9758, 0.8607], ["N", 0.9553, 0.6466, 0.8523], ["N", 0.4946, 0.4197, 0.8015], ["Zr", 0.5608, 0.3414, 0.9541], ["N", 0.9042, 0.1403, 0.8574], ["N", 0.6737, 0.5884, 0.5489], ["Sc", 0.8005, 0.5345, 0.9813], ["O", 0.3748, 0.2217, 0.9304], ["O", 0.7706, 0.7151, 0.0259], ["O", 0.488, 0.7347, 0.9092], ["O", 0.618, 0.5164, 0.0065], ["O", 0.2146, 0.4499, 0.8825], ["Sc", 0.5942, 0.9995, 0.7793], ["Zr", 0.4655, 0.2732, 0.2759], ["Zr", 0.6634, 0.7958, 0.5733], ["Zr", 0.9698, 0.2518, 0.4213], ["O", 0.7223, 0.7359, 0.7515], ["N", 0.6965, 0.9357, 0.9236], ["O", 0.3546, 0.9365, 0.3899], ["O", 0.9431, 0.4447, 0.6776], ["N", 0.9202, 0.449, 0.4166], ["N", 0.1128, 0.2105, 0.0286], ["O", 0.5236, 0.7714, 0.4549], ["O", 0.3084, 0.2941, 0.6879], ["N", 0.9122, 0.1961, 0.6063], ["Zr", 0.0996, 0.7606, 0.7073], ["Sc", 0.4893, 0.5962, 0.5044], ["Sc", 0.5788, 0.5937, 0.8159], ["Zr", 0.0892, 0.572, 0.9598], ["N", 0.7654, 0.9812, 0.6527], ["O", 0.7711, 0.2584, 0.3861], ["O", 0.2303, 0.7489, 0.8584], ["O", 0.5928, 0.1521, 0.9167], ["N", 0.8786, 0.0556, 0.3923], ["O", 0.298, 0.724, 0.19], ["Sc", 0.2675, 0.3349, 0.0302], ["Sc", 0.8404, 0.5987, 0.6952], ["N", 0.5769, 0.1574, 0.1697], ["O", 0.206, 0.4901, 0.1092], ["Sc", 0.5721, 0.532, 0.1903], ["Zr", 0.3191, 0.4791, 0.7301], ["Zr", 0.4534, 0.0818, 0.0528], ["Zr", 0.7341, 0.4498, 0.4227], ["O", 0.4374, 0.6363, 0.6918], ["O", 0.7156, 0.9158, 0.1894], ["O", 0.4299, 0.5961, 0.3266], ["O", 0.9731, 0.6848, 0.5879]]}, "structure_after_r2scan": {"lattice_angstrom": [[11.459, 0.065, -0.1], [0.065, 10.828, -0.157], [-0.1, -0.157, 10.976]], "sites_fractional": [["Sc", 0.4362, 0.7882, 0.277], ["Sc", 0.2695, 0.2638, 0.4932], ["O", 0.0928, 0.8817, 0.3457], ["Zr", 0.0243, 0.8545, 0.1673], ["O", 0.3394, 0.1743, 0.1501], ["O", 0.1736, 0.5918, 0.6694], ["N", 0.0197, 0.28, 0.2494], ["Zr", 0.7381, 0.1391, 0.5394], ["O", 0.1019, 0.7324, 0.0579], ["Zr", 0.7718, 0.108, 0.9739], ["Sc", 0.5955, 0.8115, 0.027], ["O", 0.2534, 0.8352, 0.6222], ["Zr", 0.513, 0.3119, 0.6151], ["Zr", 0.3364, 0.1283, 0.763], ["Sc", 0.745, 0.7415, 0.2455], ["Zr", 0.2017, 0.9529, 0.4772], ["O", 0.376, 0.4439, 0.542], ["O", 0.7465, 0.4974, 0.8], ["O", 0.1152, 0.5663, 0.372], ["N", 0.958, 0.4882, 0.0763], ["O", 0.4413, 0.399, 0.1055], ["Sc", 0.3944, 0.8064, 0.7618], ["Zr", 0.0729, 0.0513, 0.9457], ["N", 0.6941, 0.3143, 0.6163], ["Zr", 0.4689, 0.0306, 0.503], ["O", 0.5729, 0.7077, 0.1827], ["N", 0.446, 0.2098, 0.4459], ["Zr", 0.7311, 0.0745, 0.2671], ["Zr", 0.9336, 0.8622, 0.4357], ["O", 0.8307, 0.1626, 0.1368], ["O", 0.1081, 0.3339, 0.5207], ["N", 0.5134, 0.1348, 0.6688], ["O", 0.9275, 0.9406, 0.0351], ["O", 0.1832, 0.0565, 0.8114], ["Zr", 0.054, 0.507, 0.5413], ["O", 0.5222, 0.8879, 0.6492], ["Zr", 0.9293, 0.0328, 0.6977], ["Zr", 0.256, 0.5346, 0.271], ["O", 0.0449, 0.9271, 0.5828], ["O", 0.1514, 0.1263, 0.3963], ["N", 0.9277, 0.7334, 0.2671], ["N", 0.7541, 0.5417, 0.2665], ["Zr", 0.9372, 0.5399, 0.269], ["Zr", 0.9557, 0.2957, 0.0767], ["O", 0.0005, 0.8885, 0.815], ["N", 0.436, 0.9019, 0.0997], ["O", 0.6281, 0.0282, 0.4247], ["Zr", 0.2731, 0.8329, 0.0491], ["O", 0.5669, 0.412, 0.3484], ["O", 0.8058, 0.3267, 0.9469], ["N", 0.1617, 0.9809, 0.1068], ["O", 0.2937, 0.0814, 0.5801], ["O", 0.2772, 0.3423, 0.3077], ["Zr", 0.1707, 0.1671, 0.2132], ["O", 0.7691, 0.7955, 0.428], ["Zr", 0.8381, 0.3223, 0.7483], ["Zr", 0.8431, 0.817, 0.9033], ["O", 0.4289, 0.9874, 0.8541], ["N", 0.9434, 0.6453, 0.8672], ["N", 0.4941, 0.428, 0.7888], ["Zr", 0.5451, 0.3493, 0.9465], ["N", 0.9156, 0.1352, 0.8645], ["N", 0.6529, 0.5866, 0.5657], ["Sc", 0.7996, 0.5284, 0.9799], ["O", 0.3868, 0.2299, 0.9239], ["O", 0.7629, 0.7142, 0.0303], ["O", 0.5181, 0.7304, 0.8784], ["O", 0.6308, 0.4926, 0.0234], ["O", 0.2187, 0.4615, 0.8799], ["Sc", 0.5996, 0.0035, 0.7763], ["Zr", 0.4609, 0.2728, 0.2723], ["Zr", 0.6633, 0.793, 0.5661], ["Zr", 0.9681, 0.2374, 0.4218], ["O", 0.7377, 0.7447, 0.7453], ["N", 0.6963, 0.9395, 0.9274], ["O", 0.3527, 0.9302, 0.3874], ["O", 0.9512, 0.4441, 0.692], ["N", 0.9109, 0.4483, 0.4366], ["N", 0.1179, 0.226, 0.0288], ["O", 0.5271, 0.7683, 0.443], ["O", 0.3087, 0.297, 0.6868], ["N", 0.9041, 0.1936, 0.6093], ["Zr", 0.112, 0.7756, 0.7075], ["Sc", 0.4811, 0.5938, 0.4943], ["Sc", 0.5915, 0.5954, 0.7665], ["Zr", 0.0813, 0.571, 0.9666], ["N", 0.7643, 0.9811, 0.6527], ["O", 0.7726, 0.2509, 0.3855], ["O", 0.2435, 0.7731, 0.8637], ["O", 0.6111, 0.1712, 0.912], ["N", 0.8823, 0.0368, 0.3891], ["O", 0.2855, 0.7264, 0.195], ["Sc", 0.2711, 0.3453, 0.017], ["Sc", 0.8552, 0.6069, 0.705], ["N", 0.5748, 0.1581, 0.1748], ["O", 0.1986, 0.4923, 0.1087], ["Sc", 0.5738, 0.5249, 0.196], ["Zr", 0.3192, 0.4874, 0.7237], ["Zr", 0.463, 0.0812, 0.0468], ["Zr", 0.7303, 0.4423, 0.4352], ["O", 0.4262, 0.6395, 0.6746], ["O", 0.7079, 0.9145, 0.1867], ["O", 0.4177, 0.5915, 0.3187], ["O", 0.9763, 0.6942, 0.5914]]}, "notes_on_the_results": {"known_limit": "Against 12 measured cases on GaN and SiC, ten of this method's conduction edges were within about 0.8 eV, as often high as low. MgO's was about 3 eV too low, and that of an oxide of Al and Ti 1.5 eV too high. So a change in the barrier for electrons between insulators was no better than predicting none. "}, "run_times": ["r²SCAN and HSE06 on the channel's crystal in our DFT code (4 atoms): 11 s on 16 vCPUs (Intel Xeon).", "melt, quench and vibrations of the glass with PET-MAD, 6 runs (104 atoms): 1,438 to 1,556 s each on 4 vCPUs (AMD EPYC).", "r²SCAN relaxation of the glass in our DFT code, 6 runs (104 atoms): 113 to 595 s each on 16 vCPUs (AMD EPYC, Intel Xeon).", "levels of the glass in our DFT code, once with HSE06 and twice with dielectric-dependent PBE0, 6 runs (104 atoms): 227 to 418 s each on 16 vCPUs (AMD EPYC, Intel Xeon).", "melt and quench of the insulator on the channel with PET-MAD, 10 runs (288 atoms): 774 to 1,894 s each on 16 vCPUs (AMD EPYC).", "r²SCAN relaxation of the stack in our DFT code, 10 runs (378 atoms): 366 to 869 s each on 16 vCPUs (AMD EPYC, Intel Xeon)."]}